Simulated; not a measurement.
{"formula": "Fe5O2F8", "space_group": "P2_1", "property": "magnetic ground state among collinear orders", "method": {"name": "r²SCAN+U (U = 2.5 eV on Fe)", "program": "dft", "known_error": "On oxides and halides with a U in our tests, it told rightly whether a magnet has a net moment or is an antiferromagnet in 158 of 184, missed measured ordered moments by 0.3 μB on average, and gave an order to 10 of 11 that really have none. Its competing phases and elements may have used any of our builds. Put on one zero, their energies agreed within 0.13 meV per atom in nine of ten, but about one magnetic run in fifty ended in another state."}, "notes": ["The moments are spins alone, and a site's is that within a sphere whose radius is about 0.4 of its atom's shortest bond.", "A label such as Fe1 counts that element's sites, in the structure's order.", "In our tests on five chlorides and bromides, the gap in r²SCAN with a U was up to 1.5 eV too narrow. We have tested no fluoride, whose gap may be several eV too narrow."], "caution": "Some of these results are doubtful; see the notes after them.", "structure": {"cell": {"a": 7.902, "b": 4.706, "c": 9.896, "beta": 107.33}, "sites": [["Fe", "2a", 0.0394, 0, 0.163], ["Fe", "2a", 0.156, 0.4341, 0.4472], ["Fe", "2a", 0.251, 0.9388, 0.755], ["Fe", "2a", 0.3364, 0.474, 0.0404], ["Fe", "2a", 0.4309, 0.9642, 0.3477], ["O", "2a", 0.1848, 0.6695, 0.8614], ["O", "2a", 0.1951, 0.163, 0.3184], ["F", "2a", 0.0299, 0.1708, 0.7283], ["F", "2a", 0.0941, 0.246, 0.0133], ["F", "2a", 0.1109, 0.7663, 0.5691], ["F", "2a", 0.2631, 0.7557, 0.1617], ["F", "2a", 0.32, 0.2493, 0.6412], ["F", "2a", 0.3967, 0.6482, 0.4715], ["F", "2a", 0.4056, 0.1583, 0.9264], ["F", "2a", 0.4894, 0.7681, 0.7738]], "relaxed_in": "r²SCAN+U (U = 2.5 eV on Fe)", "starting_structure": "a calculated one from the Materials Project"}, "values": {"magnetic_order": "antiferromagnetic", "kind_of_order_is_decided_in_this_method": true, "net_moment_μB_per_formula_unit": 0.0, "site_moments_μB": {"Fe1": [3.8, -3.8], "Fe2": [3.3, -3.3], "Fe3": [3.86, -3.86], "Fe4": [3.42, -3.42], "Fe5": [3.43, -3.43], "O1": [0.05, -0.05], "O2": [0.19, -0.19], "F1": [0.03, -0.03], "F3": [0.06, -0.06], "F7": [0.04, -0.04], "F8": [0.05, -0.05]}, "list_of_orders": [{"order": "spins opposed in none of the Fe1–Fe4 pairs at 3.08 Å, all of the Fe1–Fe5 pairs at 3.10 Å, all of the Fe3–Fe4 pairs at 3.30 Å, all of the Fe1–Fe3 pairs at 3.40 Å, none of the Fe5–Fe5 pairs at 3.73 Å, all of the Fe3–Fe5 pairs at 3.75 Å and all of the Fe1–Fe3 pairs at 3.75 Å", "energy_meV_per_magnetic_atom": -99}, {"order": "the ground state's order (spins opposed in none of the Fe1–Fe4 pairs at 3.08 Å, none of the Fe1–Fe5 pairs at 3.10 Å, none of the Fe3–Fe4 pairs at 3.30 Å, all of the Fe1–Fe3 pairs at 3.40 Å, all of the Fe5–Fe5 pairs at 3.73 Å, all of the Fe3–Fe5 pairs at 3.75 Å and all of the Fe1–Fe3 pairs at 3.75 Å)", "energy_meV_per_magnetic_atom": -97}, {"order": "spins opposed in none of the Fe1–Fe4 pairs at 3.08 Å, all of the Fe1–Fe5 pairs at 3.10 Å, none of the Fe3–Fe4 pairs at 3.30 Å, all of the Fe1–Fe3 pairs at 3.40 Å, all of the Fe5–Fe5 pairs at 3.73 Å, none of the Fe3–Fe5 pairs at 3.75 Å and all of the Fe1–Fe3 pairs at 3.75 Å", "energy_meV_per_magnetic_atom": -95}, {"order": "spins opposed in all of the Fe1–Fe4 pairs at 3.08 Å, all of the Fe1–Fe5 pairs at 3.10 Å, none of the Fe3–Fe4 pairs at 3.30 Å, all of the Fe1–Fe3 pairs at 3.40 Å, none of the Fe5–Fe5 pairs at 3.73 Å, all of the Fe3–Fe5 pairs at 3.75 Å and all of the Fe1–Fe3 pairs at 3.75 Å", "energy_meV_per_magnetic_atom": -82}, {"order": "parallel spins", "energy_meV_per_magnetic_atom": 0}]}, "ground_state": {"method": "r²SCAN+U", "program": "dft", "energy_above_hull_meV_per_atom": 37}, "notes_on_the_results": {"notes": ["By their coarse meshes of k-points, the list's energies can be several meV off.", "Spins are parallel out to 3.29 Å, and opposed in all of the Fe1–Fe3 pairs at 3.36 Å and in all of the Fe1–Fe2 pairs at 3.38 Å. The spins form alternating (010) layers, 2.4 Å apart.", "No state is clearly lower than this one, of those found from 74 collinear starts. The list's distances and energies, per Fe, are from rougher runs with fewer k-points, on the structure relaxed from parallel spins. With the two compared states relaxed and with the full k-points, this state lies 102 meV per Fe below parallel spins. The list leaves out further states, from −95 up.", "The electrons with a U may settle in several states, and this is the lowest that a search found in this cell."]}}